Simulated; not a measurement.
{"formula": "TaV5Mo2", "space_group": "I4/mmm", "property": "electric field gradients and quadrupole couplings", "method": {"name": "r²SCAN", "program": "dft", "known_error": "In our tests on 74 crystals, none a known magnet or with a U, 83 quadrupole couplings lay typically 10% from the measured ones, but small ones can be far off, and in four salts with nearly degenerate d orbitals Fe's Mössbauer splittings were mostly 1.6 to 3 times too large."}, "notes": ["The gradients are for atoms at rest. Vzz is the tensor's principal value of largest size. A coupling is the size of eQVzz/h, for the isotope's tabulated quadrupole moment Q (Stone, IAEA, INDC(NDS)-0833, 2021). A site's number counts its element's sites in the structure's order.", "Spin–orbit coupling is left out, which can move the gradients at and beside Ta. In our tests it moved some heavy elements' by next to nothing, and Bi's in Bi₂Se₃ by over half.", "The gradients are those of the magnetic state, whose order, uneven filling of the orbitals or slight distortion can give a site a gradient or an asymmetry that the structure's symmetry forbids. Where it makes a site's atoms differ, the largest is given. An NQR line leaves out the hyperfine field of that order, which would split it.", "The remaining notes are on the crystal's structure and ground state.", "r²SCAN can give a metal moments that are too large, or that the real one lacks, and can choose the wrong order."], "caution": "Some of these results are doubtful; see the notes after them.", "values": {"sites": {"Ta": {"Vzz_1e21_V_per_m2": 1.53, "asymmetry": 0.0, "isotope": "181Ta", "quadrupole_coupling_size_MHz": 117, "highest_NQR_line_MHz": 25.2}, "V1": {"Vzz_1e21_V_per_m2": -0.45, "asymmetry": 0.0, "Vzz_axis": "along c", "isotope": "51V", "quadrupole_coupling_size_MHz": 0.566, "highest_NQR_line_MHz": 0.121}, "V2": {"Vzz_1e21_V_per_m2": 1.37, "asymmetry": 0.45, "Vzz_axis": "towards a neighbouring V", "isotope": "51V", "quadrupole_coupling_size_MHz": 1.72, "highest_NQR_line_MHz": 0.361}, "Mo": {"Vzz_1e21_V_per_m2": 1.27, "asymmetry": 0.93, "isotope": "95Mo", "quadrupole_coupling_size_MHz": 0.678, "highest_NQR_line_MHz": 0.182}}}, "structure": {"cell": {"a": 6.149, "c": 6.137}, "sites": [["Ta", "2a", 0, 0, 0], ["V", "2b", 0, 0, 0.5], ["V", "8f", 0.25, 0.25, 0.25], ["Mo", "4c", 0, 0.5, 0]], "relaxed_in": "r²SCAN", "starting_structure": "a calculated one from the Alexandria database"}, "ground_state": {"method": "r²SCAN", "program": "dft", "energy_above_hull_meV_per_atom": 87, "magnetic_order": "ferromagnetic", "kind_of_order_is_decided_in_this_method": false}, "notes_on_the_results": {"notes": ["By Löwdin's projections, V1's d orbitals hold 3.89 electrons, and dxy + dx²−y² − (dxz + dyz)/2 − dz² is 0.00, with z along the axis of Vzz; V2's d orbitals hold 3.95 electrons, and dxy + dx²−y² − (dxz + dyz)/2 − dz² is +0.05, with z along the axis of Vzz. These counts move charge from anions to cations, so they compare only between sites with like neighbours, and to about 0.03 electron. A positive imbalance makes Vzz more positive, but uneven p orbitals, which aren't counted, often outweigh it.", "At Ta and Mo, a coarser mesh of k-points may change the gradient by up to a quarter, or by 0.04 × 10²¹ V/m² where it is small.", "Where the asymmetry is near 1, Vzz's sign and axis say little.", "The remaining notes are on the crystal's structure and ground state.", "The magnetic order is undecided, since the lowest states are too close to rank with confidence."]}, "run_times": {"this_property": ["r²SCAN single point with electric field gradients, 2 runs (8 atoms, spin-polarised): 30 s (12×12×12 k-mesh) and 48 s (16×16×16 k-mesh) on 16 vCPUs (AMD EPYC).", "r²SCAN single point (8 atoms, 768 k-points, spin-polarised): 76 s on 4 vCPUs (Intel Xeon).", "Together these used 26 vCPU-minutes."]}}